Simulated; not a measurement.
{"formula": "NaYIn2Br6", "space_group": "R3", "property": "Bader charges", "method": {"name": "r²SCAN+rVV10, with Bader's analysis of the density", "program": "our DFT code", "known_error": "In our tests on over 100 crystals, our DFT code's and VASP's mean charges of an element differed by 0.01 e in the median, and by about 0.3 e at most, in perchlorates, where our DFT code's match a calculation with all the electrons."}, "notes": ["A Bader charge is not an oxidation state: in a salt it's usually smaller, and in an alloy it also counts how the atoms share the space.", "Our own script averages the atoms' charges, and gives any maximum of the density on a bond between two like atoms of a non-metal or metalloid to those atoms.", "The remaining notes are on the crystal's structure and ground state.", "The gap of a halide in r²SCAN+rVV10 is typically 25 to 35% too narrow, by our tests."], "structure": {"cell": {"a": 7.841, "c": 18.693}, "sites": [["Na", "3a", 0, 0, 0], ["Y", "3a", 0, 0, 0.4955], ["In", "3a", 0, 0, 0.2714], ["In", "3a", 0, 0, 0.7775], ["Br", "9b", -0.0003, 0.4178, 0.2401], ["Br", "9b", 0.0881, 0.7305, 0.071]], "relaxed_in": "r²SCAN+rVV10", "starting_structure": "a calculated one from the Alexandria database"}, "values": {"mean_charges_e": {"Na": 0.87, "Y": 2.09, "In": 0.76, "Br": -0.75}, "mean_basin_volumes_Å3": {"Na": 9.3, "Y": 14.6, "In": 33.9, "Br": 40.0}}, "ground_state": {"method": "r²SCAN+rVV10", "program": "our DFT code", "energy_above_hull_meV_per_atom": 32, "magnetic_order": "none"}, "run_times": {"this_property": ["Our DFT code, r²SCAN+rVV10 single point with Bader charges (10 atoms, 5×5×5 k-mesh): 47 s on 4 vCPUs (Intel Xeon)."]}}